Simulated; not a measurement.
{"formula": "Nb12IrAu3", "space_group": "Pmmm", "property": "optical response and colour of a metal", "method": {"name": "r²SCAN", "program": "dft", "known_error": "In our tests on 21 metals, its reflectance near 633 nm missed the measured one by 4 percentage points in the median, but by 19 to 28 in copper, TiN and AuAl₂, and in an earlier test by 38 in VN."}, "notes": ["The spectrum is that of independent particles, without local fields or spin–orbit coupling. The free electrons' damping isn't calculated, but taken as 0.1 eV. The transitions between bands are smeared by 0.1 eV, and their lifetimes, which would smooth peaks and dips, are left out.", "A reflectance is a flat surface's at normal incidence, and the colour is that of its mirror reflection in daylight. They and ε are means over polarisations. The film is free-standing and has that mean ε, and the sunlight is AM1.5G. The sphere is far smaller than the wavelength, and a value for a range is a mean over photon energy.", "The lowest plasmon is taken as the first energy at which ε₁ rises through zero with an ε₂ under 2, or under 5 if that zero is sharp. The strongest peak of energy loss can lie far higher. Over 8 eV ε₁ often grazes zero, so the plasmon can be many eV wide, and another zero could have counted. Its energy hasn't been tested against measurement."], "values": {"unscreened_plasma_energy_of_free_electrons_eV": 2.69, "least_unscreened_plasma_energy_over_polarisations_eV": 2.6, "polarisation_of_plasmon_and_onset": "none, as they are those of the mean ε", "lowest_plasmon_eV": 15.24, "interband_onset_eV": null, "reflectance_percent": {"450 nm": 65, "550 nm": 65, "633 nm": 66, "650 nm": 66}, "permittivity_at_633_nm": {"ε1": -7.3, "ε2": 34}, "interband_ε2": {"0.5 eV": 135, "0.75 eV": 89, "1 eV": 64, "1.25 eV": 49, "1.5 eV": 43, "2 eV": 33, "3 eV": 17, "5 eV": 9.5}, "plasmonic_quality_−ε1/ε2_at_633_nm": 0.22, "colour_CIELAB": {"L*": 85, "a*": 0, "b*": 0, "C*": 1}, "sunlight_absorbed_by_an_opaque_piece_percent": 32, "daylight_through_a_10_nm_film_percent": 12, "width_of_hyperbolic_range_eV": 0.0, "absorption_of_a_small_sphere_in_water_um2_per_um3": {"400 to 700 nm": 10, "700 to 1350 nm": 3.1}, "mean_interband_ε2_from_800_to_2500_nm": 70}, "structure": {"cell": {"a": 5.194, "b": 5.2, "c": 10.41}, "sites": [["Nb", "2i", 0.2554, 0, 0], ["Nb", "2j", 0.2503, 0, 0.5], ["Nb", "2r", 0, 0.5, 0.1208], ["Nb", "2r", 0, 0.5, 0.3738], ["Nb", "4v", 0.5, 0.254, 0.246], ["Ir", "1f", 0.5, 0.5, 0], ["Au", "1h", 0.5, 0.5, 0.5], ["Au", "2q", 0, 0, 0.2491]], "relaxed_in": "r²SCAN", "starting_structure": "a calculated one from the Materials Project"}, "ground_state": {"method": "r²SCAN", "program": "dft", "energy_above_hull_meV_per_atom": 5, "magnetic_order": "none"}, "notes_on_the_results": {"notes": ["The free electrons' plasma energy is 2.69 eV (2.7 along a, 2.7 along b and 2.6 along c). With the transitions between bands, the lowest plasmon lies at 15.24 eV, where the mean ε₁ rises through zero and ε₂, with the free electrons' part, is 1.6.", "The mean ε₂ of the transitions between bands is already over 1 at 0.3 eV, the lowest energy that is looked at, so no onset is given. A clear window, in which it stays under 1 just above the plasmon, is looked for only where the plasmon lies under 5 eV.", "The absorption of a small sphere of it in water has no strong, clear peak between 0.5 and 5 eV, but rises to 55 μm² per μm³ by 5 eV. The sphere's plasmon needs ε₁ near −3.5 and a small ε₂."]}, "run_times": {"this_property": ["r²SCAN single point with independent-particle optics (16 atoms, 216 k-points, 265 bands, k·p interpolation between the k-points): 5.4 min on 4 vCPUs (AMD EPYC)."]}}